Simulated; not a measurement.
{"title": "Selective deposition: H₂ [hydrogen] on what WF₆ [tungsten hexafluoride] leaves on methylated amorphous SiO₂ (a model of SiOCH), with 2.8 Si–CH₃ and 1.4 OH per nm²", "notation": "A star marks what is bound to the surface. Where an atom is called the face's, it may be the fragment's.", "series": [{"series": "Selective deposition: H₂ [hydrogen] on what WF₆ [tungsten hexafluoride] leaves on each surface", "what_changes": "the surface"}, {"series": "Selective deposition: H₂ [hydrogen] on what each precursor leaves on methylated amorphous SiO₂ (a model of SiOCH), with 2.8 Si–CH₃ and 1.4 OH per nm²", "what_changes": "the precursor"}, {"series": "Selective deposition: each co-reactant on what WF₆ [tungsten hexafluoride] leaves on methylated amorphous SiO₂ (a model of SiOCH), with 2.8 Si–CH₃ and 1.4 OH per nm²", "what_changes": "the co-reactant"}], "method": {"slab": "The slab was cut from a glass that the learned potential PET-MAD-S 1.6 quenched from the melt, and that r²SCAN+rVV10 relaxed to zero stress. Its lower part is held, and the cut bonds there are capped with H or OH. That potential chose which silanols to condense, and CH₃ then took the place of four of the six OH that were left. One OH lies in the open, and the other is sheltered, on a Si that also bears a CH₃. r²SCAN+rVV10 relaxed that, and found none of a learned potential's annealed forms lower. It carries the product of the fastest first reaction that was found, O–H* + WF₆ → O–WF₅* + HF. For this record DFT relaxed all but the 34 held atoms of the slab's 114 (WSi₂₉C₄H₁₉O₅₆F₅), in a periodic cell of 12.05 by 12.04 Å at 91° (1.45 nm²) that is 27.5 Å high.", "dft": "Plane-wave PAW DFT, with a cutoff of 570 eV (around which the plane waves fade out), the Γ point alone, Gaussian smearing of 0.01 eV and a dipole correction. Each gas is one molecule in a box, at the same cutoff. Structures were converged on r²SCAN+rVV10's own forces, to 0.03 eV/Å unless a doubt says otherwise, by our optimiser, in which a learned potential only chooses the next point. Each energy is then a single point with a search for lower electronic states, magnetic ones included. The values in HSE06-D3(BJ), optB88-vdW, rev-vdW-DF2 and ωB97M-V are such single points on r²SCAN+rVV10's structures, and not those methods' own minima or saddles.", "search_for_poses": "The bound state is the lowest unreacted one that the searches for reactions met, so only places near the reacting sites were tried.", "search_for_reactions": "The sorts of reaction were chosen by rule, from the molecule's groups and the face's sites. Each was searched with the potential PET-MAD (PET-MAD-S 1.6, learned from r²SCAN without spin), with D3(BJ) added, from many docked starts at a few sites of each kind, by climbing from half-made bonds and by driving them. A second search with a learned potential proposed further paths. DFT followed the likeliest paths of the likeliest sorts, going by their tops and by how firmly their products are held. A product is its own path's, and a lower one may lie at another site. A saddle has a negative curvature in DFT, and was followed down on both sides. No barrier was searched for between the gas, the bound state and a path's own start. A lower path, or another reaction altogether, may exist.", "warnings": "The optimiser's points go through the program's interface for dynamics, which can warn of a trajectory's energy whenever the search jumps to an unrelated structure. A real change of electronic state at a given structure shows against its single point, and is then listed as a doubt.", "states": "All of these are r²SCAN+rVV10's, unless a key names another method. An atom's number is its place in the cell, and a bonded neighbour is any atom within about 1.3 times the sum of the covalent radii, which at a saddle can be a mere contact. Energies count from the surface before the step, with any arriving gas far away. An imaginary wavenumber is from DFT's curvature along a direction that the optimiser's model gave, so its size is a lower limit. A slab's gap and edges are those of the whole thin slab at its k-points, surface states and underside included, so they aren't the material's own. Where a molecule has no bound empty level, its LUMO is a state of its box. The dipole is the whole cell's, and is positive where its positive end is on top. Lists of vibrations hold the other atoms still, and so can give a smaller imaginary one. Positions are those of the molecule and the atoms that hold it, with the vacuum along +z."}, "known_errors": ["This method's transition states missed our check against measurements: r²SCAN+rVV10 put 18 of 19, mostly of small molecules on silicon and metals, lower against the gas than experiments do, and was off by 0.38 eV on average (76% of their mean size, or 3.7 decades in a rate at 250 °C), and rev-vdW-DF2 by 0.30 eV (59%). A second check judged r²SCAN+rVV10's mean errors by pass marks that we fixed beforehand. Its measurements are mostly of small molecules, and its desorptions mostly of weakly bound ones, near 200 K. The 55 free-energy barriers to desorption from metals were 22% off, mostly too high, which passes, but is no better than guessing one value for all (rev-vdW-DF2 was 30% off, mostly too low, and misses). Without Au and Ag r²SCAN+rVV10's error is 32%, which would miss. The 31 on bare oxides and graphite were 18% off, which passes (rev-vdW-DF2 was 29% off, and misses). The 20 prefactors of desorption were 1.5 decades off, mostly too high, which only just passes, but is no better than guessing one value for all. The 16 free-energy barriers to a first reaction on metals were 26% off, mostly too low, which misses (rev-vdW-DF2 was 26% off, mostly too low, and misses). The 14 free-energy barriers to a layer's decomposition on metals were 51% off, mostly too high, which misses, and is no better than guessing one value for all (rev-vdW-DF2 was 50% off, and misses). The worst was four times too high, in a perfect layer that left its fragments no free site, and 3 more layers gave no value. The 10 chances that a precursor reacts at a collision were 4.2 decades off, too high in 8, which misses, and is no better than guessing one value for all (rev-vdW-DF2 was 4.0 decades off, too high in 8, and misses). About half of those references are our estimates from the dose that saturates a face, whereas the calculation is for its best site. The 12 chances that H₂ or CH₄ reacts at a collision with a metal were 1.6 decades off, too high in 12, which passes (rev-vdW-DF2 was 1.0 decades off, too high in 10, and passes). The 43 full layers' densities were 27% off, which misses. On metals the outcome was right for 42 of 43 molecules that react on heating, and 18 of 27 that leave whole, which misses. Another 5 of its slowest cases hadn't ended. No rate was checked for a precursor of Mo, Ru or Hf, on a native oxide, or for any precursor on a layer.", "In r²SCAN+rVV10, 39 bound states moved by 0.02 eV on average (1% of the binding), and by 0.2 eV at most. The tops of 34 fastest reactions moved by 0.11 eV (11% of the barrier): four were lower by 0.1 to 0.5 eV, and three were higher, the worst by 0.8 and 1.2 eV. Once a slower reaction's top fell by 0.5 eV, which made it the fastest. Both searches share their potentials and their rules for sites, so they can miss the same path.", "Outside the rates, energies are electronic ones, extrapolated to no smearing, with no zero-point, thermal or entropy terms and no spin–orbit coupling. They hold for this slab and coverage, and the slab's size wasn't varied for this case.", "The face is one ideal slab, without steps, defects or impurities other than any that its description names, and it carries one such molecule in each cell.", "These are calculated steps on ideal slabs, and no forecast of whether or where a film grows, even where the methods agree. A rule that we built on such steps called 22 of 50 published cases of selective deposition rightly (44%), where always saying “no selectivity” gets 25.", "The SiOCH slab may not be in its lowest form. "], "doubts": ["This is one patch of 1.5 nm² of one glass, whose sites differ from each other and from other patches'. It has strained small rings, and hollows about 5 Å deep. Its methyls are all on top, where a real low-k film also has them inside, and often pores."], "binding": {"value": {"quantity": "adsorption energy, which is negative where it binds. With its sign turned it's the barrier to desorption, if none lies in the way of adsorption", "eV": {"r²SCAN+rVV10": -0.08, "HSE06-D3(BJ)": -0.11, "optB88-vdW": -0.14, "rev-vdW-DF2": -0.1, "ωB97M-V": -0.1}, "agreement": "The slab's 5 methods with dispersion agree on the sign, and span 0.06 eV, about a value near zero."}, "held_by": "no bond or hydrogen bond, going by distances", "shortest_distances_Å": {"its H to the face's O": 2.85}, "states": {"the surface alone": {"bonded_neighbours_Å": {"Si74": "O77 1.62, O78 1.65, O63 1.66, C94 1.83", "O77": "Si69 1.61, Si74 1.62"}, "bader_charges_e": {"Si74": 3.25, "O77": -1.68}, "gap_eV": {"r²SCAN+rVV10": 3.3, "HSE06-D3(BJ)": 4.41}, "band_edges_from_the_vacuum_eV": {"r²SCAN+rVV10": {"highest_filled": -8.08, "lowest_empty": -4.78}, "HSE06-D3(BJ)": {"highest_filled": -8.9, "lowest_empty": -4.49}}, "dipole_e_Å": -0.44}, "the free molecule": {"bonded_neighbours_Å": {"H115": "H116 0.74"}, "bader_charges_e": {"H115": 0.0}, "homo_lumo_gap_eV": {"r²SCAN+rVV10": 10.91, "HSE06-D3(BJ)": 11.49}}, "the bound molecule": {"bonded_neighbours_Å": {"Si74": "O77 1.62, O78 1.65, O63 1.66, C94 1.83", "O77": "Si69 1.61, Si74 1.62", "H115": "H116 0.74"}, "bader_charges_e": {"Si74": 3.25, "O77": -1.68, "H115": 0.01, "sum over the atoms from the gas": 0.0}, "gap_eV": {"r²SCAN+rVV10": 3.3, "HSE06-D3(BJ)": 4.41}, "dipole_e_Å": -0.44}}, "vibrations": {"method": "r²SCAN+rVV10, harmonic, with imaginary wavenumbers written as negative", "moving_atoms": "H2", "zero_point_energy_less_the_reactants_eV": 0.04, "wavenumbers_per_cm": [4387, 233, 183, 165, 99, 77]}, "positions_Å": "O63 19.12 2.76 13.53; Si69 18.19 -0.80 14.41; Si74 19.40 1.88 14.91; O77 18.27 0.73 14.92; O78 20.81 1.03 14.86; C94 19.25 2.78 16.50; H115 16.05 2.50 14.63; H116 15.97 3.20 14.38"}, "reactions": [{"sort": "transfer of its hydrogen to the fragment's F", "equation": "WF₅* + H₂ → WHF₄* + HF", "reacting_bonds": {"where_the_path's_search_began": "at the grafted W, with the molecule's hydrogen going straight to the F", "bonds_to_form": ["H116–F110", "W109–H115"], "bonds_to_break": ["H115–H116"], "bonds_free_to_break_or_stay": ["W109–F110"]}, "outcome": "One saddle was found on the path.", "values": [{"quantity": "barrier, from the bound molecule to the highest saddle", "eV": {"r²SCAN+rVV10": 1.73, "HSE06-D3(BJ)": 1.79, "optB88-vdW": 1.87, "rev-vdW-DF2": 1.78, "ωB97M-V": 1.85}, "agreement": "The slab's 5 methods with dispersion span 0.14 eV, or 8% of r²SCAN+rVV10's value."}, {"quantity": "energy of the highest saddle, from the reactants apart", "eV": {"r²SCAN+rVV10": 1.65, "HSE06-D3(BJ)": 1.68, "optB88-vdW": 1.73, "rev-vdW-DF2": 1.68, "ωB97M-V": 1.75}, "agreement": "The slab's 5 methods with dispersion agree on the sign, and span 0.10 eV, or 6% of r²SCAN+rVV10's value."}, {"quantity": "reaction energy with all the products on the surface, from the reactants apart", "eV": {"r²SCAN+rVV10": 1.26, "HSE06-D3(BJ)": 1.21, "optB88-vdW": 1.36, "rev-vdW-DF2": 1.37, "ωB97M-V": 1.1}, "agreement": "The slab's 5 methods with dispersion agree on the sign, and span 0.27 eV, or 21% of r²SCAN+rVV10's value."}, {"quantity": "reaction energy with the by-product in the gas, from the reactants apart", "eV": {"r²SCAN+rVV10": 1.68, "HSE06-D3(BJ)": 1.4, "optB88-vdW": 1.67, "rev-vdW-DF2": 1.61, "ωB97M-V": 1.43}, "agreement": "The slab's 5 methods with dispersion agree on the sign, and span 0.28 eV, or 17% of r²SCAN+rVV10's value."}, {"quantity": "desorption energy of the by-product, which includes the surface's relaxation afterwards, with no barrier searched for", "eV": {"r²SCAN+rVV10": 0.42, "HSE06-D3(BJ)": 0.19, "optB88-vdW": 0.31, "rev-vdW-DF2": 0.24, "ωB97M-V": 0.33}, "agreement": "The slab's 5 methods with dispersion agree on the sign, and span 0.23 eV, or 55% of r²SCAN+rVV10's value."}], "states": [{"state": "the path's start", "is": "a minimum", "energy_eV": -0.03, "lengths_Å": {"H116–F110": 4.85, "W109–H115": 4.81, "H115–H116": 0.74, "W109–F110": 1.85}}, {"state": "the saddle", "is": "a saddle", "energy_eV": 1.65, "lengths_Å": {"H116–F110": 1.14, "W109–H115": 1.86, "H115–H116": 1.01, "W109–F110": 2.2}, "angles_deg": {"H115–H116–F110": 147, "W109–F110–H116": 67, "H116–H115–W109": 86, "F110–W109–H115": 60}, "imaginary_wavenumber_per_cm": 581, "bonded_neighbours_Å": {"W109": "O106 1.83, F113 1.84, F111 1.85, F114 1.85, F112 1.88, F110 2.20, H115 1.86, H116 2.05", "F110": "H116 1.14, W109 2.20", "H115": "W109 1.86", "H116": "F110 1.14, W109 2.05"}, "bader_charges_e": {"W109": 3.29, "F110": -0.66, "H115": -0.33, "H116": 0.5}, "gap_eV": {"r²SCAN+rVV10": 3.66, "HSE06-D3(BJ)": 4.77}, "dipole_e_Å": -0.59}, {"state": "the path's end", "is": "a minimum", "energy_eV": 1.26, "lengths_Å": {"H116–F110": 0.95, "W109–H115": 1.69, "H115–H116": 2.38, "W109–F110": 2.59}, "bonded_neighbours_Å": {"W109": "H115 1.69, F113 1.85, F114 1.86, F111 1.86, F112 1.88, O106 1.86", "F110": "H116 0.95", "H115": "W109 1.69", "H116": "F110 0.95"}, "bader_charges_e": {"W109": 3.17, "F110": -0.75, "H115": -0.28, "H116": 0.74}, "gap_eV": {"r²SCAN+rVV10": 3.96, "HSE06-D3(BJ)": 5.09}, "dipole_e_Å": -0.7}, {"state": "the surface after the step", "is": "a minimum", "lengths_Å": {"W109–H115": 1.71}, "bonded_neighbours_Å": {"W109": "H115 1.71, O106 1.83, F114 1.84, F113 1.85, F112 1.86, F111 1.88", "H115": "W109 1.71"}, "bader_charges_e": {"W109": 3.19, "H115": -0.32}, "gap_eV": {"r²SCAN+rVV10": 3.33, "HSE06-D3(BJ)": 4.5}, "band_edges_from_the_vacuum_eV": {"r²SCAN+rVV10": {"highest_filled": -8.05, "lowest_empty": -4.71}, "HSE06-D3(BJ)": {"highest_filled": -8.87, "lowest_empty": -4.36}}, "dipole_e_Å": -0.41}, {"state": "the leaving gas", "is": "a molecule of HF", "lengths_Å": {"H116–F110": 0.92}, "bonded_neighbours_Å": {"F110": "H116 0.92", "H116": "F110 0.92"}, "bader_charges_e": {"F110": -0.72, "H116": 0.72}, "homo_lumo_gap_eV": {"r²SCAN+rVV10": 9.74, "HSE06-D3(BJ)": 10.74}}], "vibrations_at_its_top": {"method": "r²SCAN+rVV10, harmonic, with imaginary wavenumbers written as negative", "moving_atoms": "H2F3W", "zero_point_energy_less_the_reactants_eV": 0.14, "wavenumbers_per_cm": [1909, 1870, 1274, 1123, 696, 641, 630, 549, 331, 319, 312, 206, 193, 176, 161, 145, 82, -567]}, "positions_Å": {"the saddle": "W109 12.57 0.52 16.91; F110 13.57 1.98 15.61; H115 13.34 -0.04 15.32; H116 13.62 0.92 15.20", "the surface after the step": "O106 11.16 0.86 15.82; W109 12.65 0.38 16.77; F111 12.16 -0.07 18.52; F112 12.27 -1.40 16.42; F113 14.41 0.05 17.25; F114 13.04 2.17 16.97; H115 13.41 0.19 15.24"}}], "rates": {"about": "Rates are by transition-state theory, from each named method's energies on r²SCAN+rVV10's structures, with a value for each temperature. The spread is the range of the methods' logarithms. rev-vdW-DF2 and optB88-vdW are close kin, so their agreement shows little. Gases are ideal, with their translation, rigid rotation, symmetry number and spin. Calculated vibrations are r²SCAN+rVV10's harmonic ones, of the whole molecule and of the surface's light atoms that it engages. A small imaginary one counts as real, and any under 50 cm⁻¹ is raised to that. Every site is taken to cover 0.2 nm², to match the calculated one, to ignore its neighbours and to trap each molecule that strikes it while it's empty. Desorption follows from that by detailed balance. “At once” marks a constant over kT/h, about 10¹³ s⁻¹, where this theory fails and no spread is given. A reaction's rate is how fast an unreacted site is converted for good, if that were its only reaction. A product can fall back until its by-product leaves, or until a further step uses it up, which is assumed to take a second. Only the time that a site spends unreacted is counted, so a rate can exceed that step's. The rate includes the wait for a molecule, so it can't exceed the collisions, and methods that all reach that limit may still differ on the barrier. Tunnelling, other conformers and a weakly bound molecule's free gliding are left out, so the spread isn't the whole error. These are single steps on an ideal face, and not rates of growth.", "celsius": [150, 250, 350, 450], "gas_pressure_Pa": 10, "log10_collisions_with_a_site_per_second": [5.3, 5.2, 5.2, 5.1], "the_whole_molecule": {"vibrations": "calculated", "entropy_of_adsorption_J_per_mol_K_at_250_C_and_1_bar": -65, "desorption": {"log10_prefactor_per_second_at_250_C": 12.4, "arrhenius_activation_energy_eV_at_250_C": {"rev-vdW-DF2": 0.01, "optB88-vdW": 0.05, "HSE06-D3(BJ)": 0.02, "ωB97M-V": 0.01}, "log10_rate_constant_per_second": {"r²SCAN+rVV10": [12.5, 12.5, 12.5, 12.4], "rev-vdW-DF2": [12.3, 12.3, 12.3, 12.3], "optB88-vdW": [11.8, 11.9, 12.0, 12.0], "HSE06-D3(BJ)": [12.1, 12.2, 12.2, 12.2], "ωB97M-V": [12.3, 12.3, 12.3, 12.3], "spread": [0.7, 0.6, 0.5, 0.4]}}, "log10_share_of_sites_taken_if_it_did_not_react": {"r²SCAN+rVV10": [-7.3, -7.3, -7.3, -7.3], "rev-vdW-DF2": [-7.0, -7.1, -7.1, -7.2], "optB88-vdW": [-6.5, -6.7, -6.8, -6.9], "HSE06-D3(BJ)": [-6.8, -7.0, -7.0, -7.1], "ωB97M-V": [-7.0, -7.1, -7.1, -7.2], "spread": [0.8, 0.6, 0.5, 0.4]}}, "reactions": [{"equation": "WF₅* + H₂ → WHF₄* + HF", "vibrations": "calculated", "over_its_transition_state_from_the_bound_molecule": {"log10_prefactor_per_second_at_250_C": 9.4, "arrhenius_activation_energy_eV_at_250_C": {"r²SCAN+rVV10": 1.73, "rev-vdW-DF2": 1.78, "optB88-vdW": 1.86, "HSE06-D3(BJ)": 1.78, "ωB97M-V": 1.84}, "log10_rate_constant_per_second": {"r²SCAN+rVV10": [-11.1, -7.2, -4.5, -2.6], "rev-vdW-DF2": [-11.8, -7.7, -5.0, -3.0], "optB88-vdW": [-12.8, -8.5, -5.7, -3.6], "HSE06-D3(BJ)": [-11.8, -7.8, -5.0, -3.0], "ωB97M-V": [-12.6, -8.3, -5.5, -3.5], "spread": [1.7, 1.3, 1.2, 1.0]}}, "log10_reverse_rate_constant_per_second": {"r²SCAN+rVV10": [8.9, 9.5, 10.0, 10.3], "rev-vdW-DF2": [9.7, 10.2, 10.6, 10.8], "optB88-vdW": [9.2, 9.8, 10.2, 10.5], "HSE06-D3(BJ)": [8.0, 8.8, 9.4, 9.8], "ωB97M-V": [5.7, 7.0, 7.9, 8.5], "spread": [4.0, 3.2, 2.7, 2.3]}, "desorption_of_its_by_product": {"log10_prefactor_per_second_at_250_C": 15.8, "arrhenius_activation_energy_eV_at_250_C": {"r²SCAN+rVV10": 0.32}, "log10_rate_constant_per_second": {"r²SCAN+rVV10": [12.0, 12.7, "at once", "at once"], "rev-vdW-DF2": ["at once", "at once", "at once", "at once"], "optB88-vdW": ["at once", "at once", "at once", "at once"], "HSE06-D3(BJ)": ["at once", "at once", "at once", "at once"], "ωB97M-V": ["at once", "at once", "at once", "at once"]}}, "log10_chance_that_a_colliding_molecule_reacts_before_it_leaves": {"r²SCAN+rVV10": [-23.7, -19.7, -17.0, -15.1], "rev-vdW-DF2": [-24.0, -20.0, -17.3, -15.3], "optB88-vdW": [-24.5, -20.4, -17.6, -15.6], "HSE06-D3(BJ)": [-23.9, -19.9, -17.2, -15.2], "ωB97M-V": [-24.8, -20.6, -17.8, -15.7], "spread": [1.1, 0.9, 0.8, 0.6]}, "log10_rate_per_site_per_second": {"r²SCAN+rVV10": [-18.4, -14.5, -11.8, -9.9], "rev-vdW-DF2": [-18.8, -14.8, -12.1, -10.1], "optB88-vdW": [-19.3, -15.2, -12.4, -10.4], "HSE06-D3(BJ)": [-18.7, -14.7, -12.0, -10.1], "ωB97M-V": [-19.6, -15.4, -12.6, -10.6], "spread": [1.2, 0.9, 0.8, 0.7]}}]}, "notes_on_the_results": {"doubts": ["The fragment is taken as given. By r²SCAN+rVV10 at 250 °C and 10 Pa it forms at 10^-3.6 s⁻¹ for each site."]}, "run_times": ["r²SCAN+rVV10 relaxation, with the learned potential PET-MAD choosing the steps, 6 runs (114 to 116 atoms): 62 to 155 s each on 16 vCPUs (AMD EPYC, Intel Xeon).", "r²SCAN+rVV10 single point, with a search for lower electronic states, 9 runs (114 to 116 atoms): 78 to 282 s each on 16 vCPUs (AMD EPYC, Intel Xeon).", "r²SCAN+rVV10 relaxation of a molecule in the DFT code, with the learned potential PET-MAD choosing the steps, 2 runs (2 atoms): 11 to 17 s each on 8 vCPUs (AMD EPYC).", "r²SCAN+rVV10 single point of a molecule in the DFT code, with a search for lower electronic states, 2 runs (2 atoms): 14 s each on 8 vCPUs (AMD EPYC).", "search for the step's paths with the learned potential PET-MAD and D3(BJ) (116 atoms): 1,634 s on 16 vCPUs (Intel Xeon).", "first guesses at the step's saddles with the learned potential PET-MAD and D3(BJ) (116 atoms): 625 s on 16 vCPUs (AMD EPYC).", "searches for saddles and their ends with a learned potential, and not DFT, 3 runs (116 atoms): 28 to 114 s each on one shared H100.", "turning groups about their bonds, with no energies: 2 s on 4 vCPUs (AMD EPYC).", "checks of the proposed structures with the learned potential PET-MAD and D3(BJ) (116 atoms): 227 s on 8 vCPUs (AMD EPYC).", "r²SCAN+rVV10 search for saddles and their ends in the DFT code, with the learned potential PET-MAD choosing the steps (116 atoms): 751 s on 32 vCPUs (AMD EPYC).", "anneals by molecular dynamics, and relaxations with a learned potential, and not DFT (114 atoms): 67 s on one shared H100.", "rev-vdW-DF2 single point of a molecule in the DFT code, with a search for lower electronic states, 2 runs (2 atoms): 11 to 21 s each on 8 vCPUs (AMD EPYC).", "optB88-vdW single point of a molecule in the DFT code, with a search for lower electronic states, 2 runs (2 atoms): 9 to 21 s each on 8 vCPUs (AMD EPYC).", "HSE06-D3(BJ) single point of a molecule in the DFT code, with a search for lower electronic states, 2 runs (2 atoms): 13 to 26 s each on 8 vCPUs (AMD EPYC).", "ωB97M-V single point of a molecule in the DFT code, with a search for lower electronic states, 2 runs (2 atoms): 33 to 53 s each on 8 vCPUs (AMD EPYC).", "rev-vdW-DF2 single point, with a search for lower electronic states (114 atoms): 211 s on 16 vCPUs (Intel Xeon).", "optB88-vdW single point, with a search for lower electronic states (114 atoms): 95 s on 16 vCPUs (Intel Xeon).", "HSE06-D3(BJ) single point, with a search for lower electronic states (114 atoms): 276 s on 16 vCPUs (Intel Xeon).", "ωB97M-V single point, with a search for lower electronic states (114 atoms): 1,314 s on 16 vCPUs (Intel Xeon).", "rev-vdW-DF2 single points on 4 structures in the DFT code, with a search for lower electronic states (116 atoms): 664 s on 16 vCPUs (Intel Xeon).", "optB88-vdW single points on 4 structures in the DFT code, with a search for lower electronic states (116 atoms): 577 s on 16 vCPUs (Intel Xeon).", "HSE06-D3(BJ) single points on 4 structures in the DFT code, with a search for lower electronic states (116 atoms): 1,607 s on 16 vCPUs (Intel Xeon).", "ωB97M-V single points on 4 structures in the DFT code, with a search for lower electronic states (116 atoms): 4,614 s on 16 vCPUs (Intel Xeon).", "r²SCAN+rVV10 force constants by finite differences in the DFT code, 7 runs (114 to 116 atoms): 83 to 716 s each on 16 vCPUs (AMD EPYC, Intel Xeon).", "r²SCAN+rVV10 force constants by finite differences in the DFT code, 2 runs (2 atoms): 23 to 58 s each on 8 vCPUs (AMD EPYC, Intel Xeon)."]}